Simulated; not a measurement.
{"formula": "Gd2Hf2O5S2", "space_group": "I4/mmm", "property": "refractive index and optical absorption", "method": {"name": "r²SCAN by independent particles, moved to HSE06's gap, without excitons, local fields, phonons or spin–orbit coupling", "program": "dft", "known_error": "We have no test on magnets, and in our tests on 54 other crystals with direct gaps over 1.2 eV, it missed the refractive index measured below the gap by 3% on average."}, "notes": ["In a magnet one shift for all transitions is crude, and those within an ion's own shell, which colour many such crystals, are missing. r²SCAN misplaces the f levels of Gd, so the transitions from or to them are unreliable.", "Spin–orbit coupling, which is left out, narrows the band gap by an estimated 0.06 eV, and may move the onsets by as much.", "The onsets share the error of HSE06's gap. In our tests on 150 semiconductors to which it gave 1 to 4 eV, HSE06 missed the measured gap by 0.3 eV on average, and was up to about 1 eV too narrow in ionic ones.", "The remaining notes are on the crystal's structure and ground state.", "The gap in r²SCAN is typically 20 to 30% too narrow, by our tests.", "r²SCAN can choose the wrong magnetic order, or give one to a crystal that really has none."], "caution": "Some of these results are doubtful; see the notes after them.", "values": {"refractive_index_at_long_wavelengths": 2.18, "electronic_permittivity": 4.77, "refractive_index_at_589_nm": 2.25, "refractive_index_at_589_nm_by_polarisation": {"across c": 2.25, "along c": 2.24}, "birefringence_at_long_wavelengths": 0.006, "birefringence_at_589_nm": 0.013, "abbe_number": 25, "onset_of_direct_absorption_at_1_per_μm_eV": 3.81, "onset_above_band_gap_eV": 0.37, "onset_of_direct_absorption_at_10_per_μm_eV": 4.21, "direct_absorption_at_589_nm_per_μm": 0, "efficiency_of_an_ideal_solar_cell_0.5_μm_thick_by_direct_absorption_percent": 0.2}, "structure": {"cell": {"a": 3.935, "c": 23.741}, "sites": [["Gd", "4e", 0, 0, 0.3282], ["Hf", "4e", 0, 0, 0.0817], ["O", "2a", 0, 0, 0], ["O", "8g", 0, 0.5, 0.106], ["S", "4e", 0, 0, 0.2066]], "relaxed_in": "r²SCAN", "starting_structure": "a calculated one, made by putting other elements into a structure from the Materials Project or the Crystallography Open Database and relaxing it with the learned potential PET-OMat"}, "ground_state": {"method": "r²SCAN", "program": "dft", "energy_above_hull_meV_per_atom": 8, "magnetic_order": "antiferromagnetic"}, "notes_on_the_results": {"notes": ["Every transition is moved up by 0.79 eV, which makes the least direct gap 3.44 eV, as in HSE06. That is also its band gap.", "The transition across r²SCAN's least direct gap is forbidden or nearly so: its Kane energy 2|p|²/m is under 0.01 eV. The first transition at that point whose mean Kane energy is 1 eV or more lies 0.69 eV higher.", "Direct absorption that is under 1 per μm, but can still matter in a thick piece, begins at the least direct gap of 3.44 eV.", "Some polarisation reaches 1 per μm at 3.79 eV, and at 3.91 eV all of them do, a spread of 0.12 eV. By axis, it is first reached at 3.80 eV across c and 3.91 eV along c.", "Up to 10 eV, the mean ε₂, smoothed by 0.1 eV, has peaks of 1.9 at 5.3 eV, 8.4 at 6.8 eV and 8.8 at 8.1 eV.", "The order of its spins splits polarisations that the given structure makes alike, so the spread of the onsets is unsure, and the birefringence may owe something to that order."]}, "run_times": {"this_property": ["HSE06 single point with band energies (22 atoms, 36 k-points, bands at 3 k-points, spin-polarised): 2.7 min on 16 vCPUs (Intel Xeon).", "r²SCAN single point with independent-particle optics (22 atoms, 100 k-points, 273 bands, k·p interpolation between the k-points, spin-polarised): 2.6 min on 16 vCPUs (AMD EPYC).", "r²SCAN single point with independent-particle optics (22 atoms, 100 k-points, 1 k-point for the optics, 105 empty bands, spin-polarised): 55 s on 16 vCPUs (Intel Xeon).", "Together these used 1.7 vCPU-hours."]}}